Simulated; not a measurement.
{"step": "MoO2* → MoO* + O*", "face": "hexagonal MoSi₂(10-11)", "about": "Part of a network of reactions for the thermal atomic layer deposition of MoSi2 on itself. The slab was cut from the crystal at rev-vdW-DF2's lattice (a = 4.612, c = 6.600 Å), and is 6.8 Å thick, with its lowest 45% of atoms held and Si outermost. In rev-vdW-DF2 it had the lowest surface energy, by only 0.7%, of 24 endings of 6 low-index faces that aren't polar, each in its smallest cell, at chemical potentials midway between those of the film's equilibria with its two neighbouring solids. In rev-vdW-DF2's tests of this slab with Cl, CO and an adatom, a finer k-mesh than the energies' moved an energy of adsorption by up to 0.02 eV (1.5%), a wider cell (where the site was the same) by 0.02 eV (1.3%), and more held layers by 0.03 eV (2.0%), where the percentages are of those energies' mean size. The solid MoSi2 of a cycle's reactions is the usual form, against which this one's static energy is +0.028 eV an atom in rev-vdW-DF2. The film is taken to be this form of the crystal, though it may grow in another, or be amorphous.", "method": "Plane-wave PAW DFT in our DFT code. rev-vdW-DF2 made the structures and vibrations, from starts that learned potentials proposed, and r²SCAN+rVV10, optB88-vdW and RPBE are single points on those structures. optB88-vdW is close kin to rev-vdW-DF2, so their agreement shows little, and RPBE has no dispersion, so it binds large fragments too weakly. A star marks what is adsorbed. Each fragment is alone in its cell on a clean face, where a film that grows is crowded and rough. Energies are electronic, with no zero-point energy unless they say so. The slab is Mo18Si42, with its lowest 27 atoms held, in a cell of 1.07 nm² by 22.5 Å, with a dipole correction. Its k-mesh is 2×2 shifted for structures and 3×3 for energies, which are extrapolated from a Gaussian smearing of 0.2 eV. Each energy had a search for lower electronic states. rev-vdW-DF2's also tested for a magnet, and the other methods have spin only where it found one. Wavenumbers are with the slab held still, so by the reduced mass the stretch of a bond to one of its atoms is too low, by up to about half where that atom is much the lighter. Reactants and products are each at their lowest found, and apart, from runs that aren't among those timed here. Atoms count as bonded within 1.22 times the sum of their covalent radii plus 0.1 Å, and hollows of different stacking aren't told apart.", "search": "The learned potential PET-MAD began 18 scans and 40 guesses with the bonds half made, and refined the lowest, which it also tried at 24 other places. Another learned potential climbed from 32 copies of the lowest tops. DFT tried 2 of the lowest paths, and a lower one may exist. Moves between sites and conformers are taken to be faster than the step. One calculator jumped between all these structures, which is the likely cause of any warning on its trajectory's energy.", "known_errors": ["Against 15 barriers of small molecules on Ru, Rh, Ir and NiAl, derived from measurements (three are those of functionals that match molecular beams, one of them RPBE), the mean absolute error was 0.41 eV (46% of the mean size) in rev-vdW-DF2, 0.50 (55%) in r²SCAN+rVV10, 0.35 (39%) in optB88-vdW and 0.16 (18%) in RPBE. On average rev-vdW-DF2 put the 7 from the gas 0.56 eV (77%) too low, the 5 splittings on the surface 0.29 eV (31%) too low and the 3 recombinations 0.28 eV (22%) too high. In rev-vdW-DF2, 29 differences between them of over 0.2 eV (0.87 on average) were 58% off, and 86% had the right sign. So rev-vdW-DF2 missed our pass mark (0.2 eV and 25%, with differences under 50% off and 85% right in sign). RPBE met it. Trends between faces are barely tested. No measured case had a halogen, a precursor or a large ligand, or was on Mo or a silicide.", "In all 26 whole reactions that were checked against tabulated enthalpies (of metal halides, carbonyls and RuO₄), all four methods put the way from the gaseous precursor to the film too far uphill, by a mean 1.6 to 1.9 eV a molecule (47% to 57% of the mean size). Their spread doesn't show this error, and how it's shared among the steps is unknown.", "A random 162 steps were searched again on PET-MAD alone, about three times as hard and from another seed. In rev-vdW-DF2 its top was over 0.1 eV lower (about 14% of a typical barrier) in 24, and that much higher in 11. Only 10 of the lower ones were converged saddles that lead to the products, and those were at most 0.5 eV lower.", "As a test of the program alone, VASP made r²SCAN+rVV10 single points on the same structures for 1099 steps of smaller fragments without spin. Its barriers differed from our DFT code's by a mean 0.004 eV (0.6% of their mean size), and by at most 0.03."], "outcome": "The top is a saddle that was converged on DFT's forces, with a negative curvature along its mode. DFT relaxations from its two sides gave the structures before and after it. Those could stop at 0.05 eV/Å, so either may be a shelf and no true minimum.", "top_above_the_reactants_eV": {"rev-vdW-DF2": 0.9, "r²SCAN+rVV10": 0.92, "optB88-vdW": 0.88, "RPBE": 0.92, "range": "0.04 eV, 4% of their mean size (0.04 eV without RPBE)"}, "reaction_energy_eV": {"rev-vdW-DF2": 0.34, "r²SCAN+rVV10": 0.33, "optB88-vdW": 0.35, "RPBE": 0.26, "range": "0.09 eV, 28% of their mean size (0.02 eV without RPBE)", "signs": "agree"}, "rates": {"about": "By transition-state theory, at kT/h over the highest in free energy of the top and the two sides, with no tunnelling, diffusion or count of equivalent paths. Where two fragments meet, a constant is per site, and is to be multiplied by both coverages. The adsorbate's atoms vibrate harmonically on a rigid slab, with imaginary modes and those under 50 cm⁻¹ raised to that, which understates the entropy of what is loosely bound.", "°C": [200, 300, 400], "forward": {"rev-vdW-DF2_zero_point_change_to_the_top_eV": -0.02, "rev-vdW-DF2_prefactor_over_the_top_at_300_°C_per_s": "4.3e+12", "log10_rate_constant_per_s": {"rev-vdW-DF2": [3.3, 4.9, 6.1], "r²SCAN+rVV10": [3.0, 4.7, 5.9], "optB88-vdW": [3.5, 5.1, 6.2], "RPBE": [3.1, 4.8, 6.0], "range": [0.5, 0.4, 0.3], "range_without_RPBE": [0.5, 0.4, 0.3]}}, "backward": {"rev-vdW-DF2_zero_point_change_to_the_top_eV": -0.02, "rev-vdW-DF2_prefactor_over_the_top_at_300_°C_per_s": "3.8e+12", "log10_rate_constant_per_s": {"rev-vdW-DF2": [6.8, 7.9, 8.6], "r²SCAN+rVV10": [6.4, 7.5, 8.3], "optB88-vdW": [7.2, 8.2, 8.8], "RPBE": [5.7, 7.0, 7.8], "range": [1.5, 1.2, 1.0], "range_without_RPBE": [0.8, 0.7, 0.5]}}}, "in_rev-vdW-DF2": {"apart": {"MoO2*": "Mo to 2 Mo and 3 Si; O to 1 Si; O to 1 Mo and 1 Si", "MoO*": "Mo to 2 Mo and 3 Si; O to 1 Mo and 1 Si", "O*": "O to 2 Si"}, "along_the_path": {"before": {"eV_against_the_top_on_the_structures_mesh": -0.03, "parting_Mo1–O2_Å": 2.39, "bonded": "Mo to 2 Mo and 4 Si; O to 2 Si; O to 1 Mo and 1 Si"}, "top": {"eV_against_the_top_on_the_structures_mesh": 0.0, "parting_Mo1–O2_Å": 2.67, "bonded": "Mo to 2 Mo and 3 Si; O to 2 Si; O to 1 Mo and 1 Si"}, "after": {"eV_against_the_top_on_the_structures_mesh": -0.25, "parting_Mo1–O2_Å": 3.36, "bonded": "Mo to 2 Mo and 3 Si; O to 2 Si; O to 1 Mo and 1 Si"}}, "at_the_top": {"bonds_to_the_slab_Å": {"Mo1–Mo(s)": [2.3, 3.08], "Mo1–Si(s)": [2.57, 2.64, 2.67], "O2–Si(s)": [1.74, 1.77], "O3–Si(s)": [1.71], "O3–Mo(s)": [2.21]}, "own_bonds_Å": {"Mo1–O3": 2.16}, "bader_charge_e": -2.31, "bader_charges_e": {"Mo1": 0.66, "O2": -1.58, "O3": -1.38}, "work_function_eV": {"clean": 5.07, "with_it": 4.8}, "d_band_centre_of_the_bonded_atoms_when_clean_eV": -0.19, "largest_move_of_a_slab_atom_Å": 0.39, "wavenumbers_cm-1": "29i 157 237 268 323 342 443 499 552", "structure_Å": "Mo1 0.00 0.00 0.45; O2 0.49 -2.62 0.51; O3 -1.71 1.31 0.57; Mo(s) 0.46 -0.31 -1.78; Mo(s) -0.92 2.49 -1.13; Si(s) -1.84 -1.57 -0.43; Si(s) 1.54 1.99 -0.44; Si(s) 2.59 -0.48 0.29; Si(s) 1.46 -2.65 -0.93; Si(s) -0.55 -4.01 0.12; Si(s) -3.32 0.99 0.08"}}, "run_times": ["a search for a fragment's poses with the learned potential PET-MAD (63 atoms): 424 s on 16 vCPUs (AMD EPYC).", "a search for a step's saddles with the learned potential PET-MAD (63 atoms): 1,454 s on 16 vCPUs (AMD EPYC).", "rev-vdW-DF2 search for a saddle and its ends in our DFT code, with the learned potential PET-MAD choosing the steps (63 atoms): 809 s on 16 vCPUs (Intel Xeon).", "rev-vdW-DF2 relaxation of a slab in our DFT code (60 atoms): 35 s on 16 vCPUs (Intel Xeon).", "rev-vdW-DF2 single point on a slab in our DFT code, with a search for lower electronic states, 3 runs (60 to 63 atoms): 17 to 337 s each on 16 vCPUs (AMD EPYC, Intel Xeon).", "r²SCAN+rVV10 single point on a slab in our DFT code, with a search for lower electronic states, 2 runs (60 to 63 atoms): 61 to 194 s each on 16 vCPUs (AMD EPYC, Intel Xeon).", "optB88-vdW single point on a slab in our DFT code, with a search for lower electronic states, 2 runs (60 to 63 atoms): 35 to 101 s each on 16 vCPUs (Intel Xeon).", "RPBE single point on a slab in our DFT code, with a search for lower electronic states, 2 runs (60 to 63 atoms): 34 to 63 s each on 16 vCPUs (Intel Xeon).", "searches for saddles and their ends with a learned potential, and not DFT (63 atoms): 15 s on one shared H100.", "rev-vdW-DF2 force constants of an adsorbate by finite differences in our DFT code (63 atoms): 129 s on 16 vCPUs (AMD EPYC)."]}